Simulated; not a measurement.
{"formula": "BaAg5Sn2", "space_group": "Immm", "property": "Bader charges", "method": {"name": "r²SCAN, with Bader's analysis of the density", "program": "our DFT code", "known_error": "In our tests on over 100 crystals, our DFT code's and VASP's mean charges of an element differed by 0.01 e in the median, and by about 0.3 e at most, in perchlorates, where our DFT code's match a calculation with all the electrons."}, "notes": ["Sites are numbered by element in the order of the structure's list, and are given only where an element's atoms differ by 0.05 e or more.", "A Bader charge is not an oxidation state: in a salt it's usually smaller, and in an alloy it also counts how the atoms share the space.", "Our own script averages the atoms' charges, and gives any maximum of the density on a bond between two like atoms of a non-metal or metalloid to those atoms.", "Electrons between the atoms, as in an electride, count as an atom's unless the density has a maximum there.", "The values leave out spin–orbit coupling."], "values": {"mean_charges_e": {"Ba": 1.31, "Ag": -0.26, "Sn": -0.02}, "charges_of_unlike_sites_e": {"Ag1": -0.21, "Ag2": -0.27}, "mean_basin_volumes_Å3": {"Ba": 28.1, "Ag": 22.4, "Sn": 25.6}}, "structure": {"cell": {"a": 4.631, "b": 7.669, "c": 10.781}, "sites": [["Ba", "2a", 0, 0, 0], ["Ag", "2d", 0.5, 0, 0.5], ["Ag", "8l", 0, 0.1782, 0.3647], ["Sn", "4j", 0.5, 0, 0.249]], "relaxed_in": "r²SCAN", "starting_structure": "a calculated one from the Alexandria database"}, "ground_state": {"method": "r²SCAN", "program": "our DFT code", "energy_above_hull_meV_per_atom": 95, "magnetic_order": "none"}, "run_times": {"this_property": ["Our DFT code, r²SCAN single point with Bader charges (8 atoms, 540 k-points): 44 s on 4 vCPUs (AMD EPYC)."]}}